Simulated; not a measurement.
{"formula": "Ca12Al14O33", "space_group": "I-4", "property": "relaxed structure and ground state", "method": {"name": "rev-vdW-DF2", "program": "VASP 6.6.1", "in_general": "The crystal is relaxed with density functional theory in VASP, a plane-wave PAW code, using rev-vdW-DF2, a nonlocal van der Waals functional, with spin. DFT starts from a learned potential's guess (PET-MAD or PET-OMat) where that lies near the starting structure, and from the starting structure too where the guess goes far. A few collinear magnetic orders are tried wherever a moment survives, and the relaxation keeps the starting symmetry unless such an order lowers it. All this is at 0 K, for perfectly ordered crystals, without zero-point energy, spin–orbit coupling or a Hubbard U. VASP gives the energies, forces and stresses, and our own optimiser moves the atoms and the cell, with the stress corrected for the finite cutoff.", "caveats": ["The real crystal has an extra oxide ion in a sixth of its cages, at random. This is an ordered model of it."]}, "values": {"volume_Å3_per_atom": 14.68, "density_g_per_cm3": 2.66, "formation_energy_eV_per_atom": -3.205, "band_gap_eV": 1.75, "least_direct_gap_eV": 1.75, "magnetic_order": "none"}, "structure": {"cell": {"a": 12.043, "c": 11.941}, "sites": [["Ca", "4e", 0, 0, 0.3218], ["Ca", "4f", 0, 0.5, 0.5144], ["Ca", "8g", 0.1115, 0.2471, 0.1227], ["Ca", "8g", 0.1353, 0.754, 0.6233], ["Al", "2a", 0, 0, 0], ["Al", "2c", 0, 0.5, 0.25], ["Al", "8g", 0.0165, 0.7692, 0.8568], ["Al", "8g", 0.0181, 0.7305, 0.3925], ["Al", "8g", 0.1259, 0.2504, 0.6258], ["O", "2b", 0, 0, 0.5], ["O", "8g", 0.0351, 0.1904, 0.723], ["O", "8g", 0.0368, 0.309, 0.5254], ["O", "8g", 0.0591, 0.5968, 0.3414], ["O", "8g", 0.0611, 0.8931, 0.9212], ["O", "8g", 0.0677, 0.3185, 0.9366], ["O", "8g", 0.0696, 0.1935, 0.3066], ["O", "8g", 0.1475, 0.7114, 0.8145], ["O", "8g", 0.1539, 0.7793, 0.4285]], "relaxed_in": "rev-vdW-DF2", "starting_structure": "a calculated one from the Alexandria database", "before_relaxation": {"space_group": "I-4", "cell": {"a": 12.117, "c": 12.015}, "sites": [["Ca", "4e", 0, 0, 0.3227], ["Ca", "4f", 0, 0.5, 0.5141], ["Ca", "8g", 0.1116, 0.2468, 0.1232], ["Ca", "8g", 0.1354, 0.7535, 0.6234], ["Al", "2a", 0, 0, 0], ["Al", "2c", 0, 0.5, 0.25], ["Al", "8g", 0.0167, 0.7694, 0.857], ["Al", "8g", 0.0179, 0.7304, 0.3927], ["Al", "8g", 0.1258, 0.2504, 0.6257], ["O", "2b", 0, 0, 0.5], ["O", "8g", 0.0352, 0.1921, 0.7234], ["O", "8g", 0.037, 0.3082, 0.5253], ["O", "8g", 0.0578, 0.5972, 0.3412], ["O", "8g", 0.0599, 0.8933, 0.9209], ["O", "8g", 0.0672, 0.3179, 0.9366], ["O", "8g", 0.0697, 0.1941, 0.3074], ["O", "8g", 0.1475, 0.7116, 0.8161], ["O", "8g", 0.1533, 0.7797, 0.4272]]}}, "notes_on_the_results": {"notes": ["Relaxed Ca₁₂Al₁₄O₃₃: space group I-4, 59 atoms in the primitive cell, 14.68 Å³ per atom, 2.66 g/cm³", "Neighbours: Ca1 has 5 O (1 at 2.13, 2 at 2.39 and 2 at 2.48 Å) [distorted CaO₅ square pyramid; 2 more O at 3.26 Å]. Ca2, Ca3 and Ca4 have 6 O at 2.30 to 2.56 Å [distorted CaO₆ trigonal prism]. Al1, Al2, Al3 and Al5 have 4 O at 1.75 to 1.80 Å [AlO₄ tetrahedron, angles 99 to 117°]. Al4 has 4 O (1 at 1.73, 1 at 1.78 and 2 at 1.79 Å) [AlO₄ tetrahedron, angles 97 to 122°]. O1 has 2 Ca at 2.13 Å (180° apart). O2, O3, O4, O8 and O9 have 2 Al at 1.75 to 1.80 Å (134 to 137° apart) and 2 Ca at 2.35 to 2.56 Å. O5 has 2 Al at 1.76 Å (137° apart) and 1 Ca at 2.30 Å. O6 and O7 have 1 Al at 1.73 to 1.75 Å and 3 Ca at 2.34 to 2.48 Å. The shortest Ca–Al distance is 3.11 Å, Al–Al 3.26 Å and Ca–Ca 3.44 Å.", "Formation energy: −3.205 eV per atom, from fcc Ca (space group Fm-3m), fcc Al (space group Fm-3m) and O₂ molecules.", "Magnetism: no moments survive from a start with parallel spins.", "Band gap (rev-vdW-DF2): 1.75 eV, direct, at Γ."]}, "run_times": {"this_calculation": ["The learned potential PET-MAD, first guess at the structure, which DFT may not use (59 atoms): 22 s on 4 vCPUs (AMD EPYC).", "VASP, rev-vdW-DF2 single point, 2 runs (59 atoms): 5.1 min (2×2×2 k-mesh, spin-polarised, light settings) and 7.2 min (3×3×3 k-mesh) on 32 vCPUs (AMD EPYC).", "The learned potential PET-OMat, finite-difference Hessian to precondition DFT's relaxation (59 atoms): 24 s on 4 vCPUs (AMD EPYC).", "VASP, rev-vdW-DF2 relaxation (59 atoms, 2×2×2 k-mesh, 4 steps): 17 min on 32 vCPUs (AMD EPYC).", "VASP, rev-vdW-DF2 single point with band energies (59 atoms, 16 k-points, bands at 17 k-points): 12 min on 32 vCPUs (AMD EPYC).", "Together these used 22 vCPU-hours."]}}